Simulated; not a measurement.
{"formula": "Fe2Rh9Cu", "space_group": "P4/mmm", "property": "magnetocrystalline anisotropy and orbital moments", "method": {"name": "r²SCAN with spin–orbit coupling, in the projected form, by second variation, summed by tetrahedra", "program": "dft", "known_error": "On 20 ferromagnetic metals in our tests, given their measured structures and orders, it had the measured easy direction for 16 and the anisotropy constant within a factor of two for 10, but another order can reverse its sign. r²SCAN has no unique form for spins that can tilt. On 60 random magnets with small cells, in the DFT code but with smearing, older PAW data and coarser k-meshes, the spin–orbit part in its multicollinear form, which we trust less, differed from the projected form's by a median of 21%, and had the other sign for 6. In the projected form, second variation came within 10% of self-consistent runs for 56 of the 58 of those that had both."}, "notes": ["These values belong to the calculated collinear order, which may well not be the real one, and another order would have others.", "The anisotropy is for 0 K, and includes the dipolar energy. We haven't tested the orbital moments against measurements.", "An element's sites are numbered as they come in the structure.", "The remaining notes are on the crystal's structure and ground state.", "r²SCAN puts the magnetic metals Cr, Fe and Co too low in energy beside many of their compounds, so one that has been made can seem unstable, most of all where that element is among its competing phases.", "r²SCAN can give a metal moments that are too large, or that the real one lacks, and can choose the wrong order."], "caution": "Some of these results are doubtful; see the notes after them.", "structure": {"cell": {"a": 3.772, "c": 11.334}, "sites": [["Fe", "2g", 0, 0, 0.3317], ["Rh", "1c", 0.5, 0.5, 0], ["Rh", "2e", 0, 0.5, 0.5], ["Rh", "2h", 0.5, 0.5, 0.3333], ["Rh", "4i", 0, 0.5, 0.1667], ["Cu", "1a", 0, 0, 0]], "relaxed_in": "r²SCAN", "starting_structure": "a calculated one from the Alexandria database"}, "values": {"anisotropy_constant_MJ_per_m3": -0.27, "anisotropy_energy_meV_per_magnetic_atom": -0.14, "easy_plane_at_right_angles_to": "c", "direction_is_clear_of_the_k_point_error": true, "orbital_moments_μB": {"spins along c": {"Fe": 0.061, "Rh3": 0.008, "Rh4": 0.021}, "spins along a": {"Fe": 0.058, "Rh3": 0.011, "Rh4": 0.022}}}, "ground_state": {"method": "r²SCAN", "program": "dft", "energy_above_hull_meV_per_atom": 44, "magnetic_order": "antiferromagnetic", "kind_of_order_is_decided_in_this_method": false}, "notes_on_the_results": {"notes": ["In the calculated order, spins are parallel out to 3.77 Å, and opposed in all of the Fe–Fe pairs at 3.81 Å and in none at 5.33 Å. The real crystal's pattern can be another.", "Spin–orbit coupling is added to the collinear state by second variation. In r²SCAN the spin moments within atomic spheres are Fe ±3.37, Rh3 ±0.29, Rh4 ±0.33 μB. The magnetic atoms are taken to be those of Fe.", "The spins lie in the plane at right angles to c. Along c they cost 0.135 meV per magnetic atom more, so K = −0.269 MJ/m³, to within about 0.049 from the k-points and how they are summed.", "In meV per magnetic atom, the energy along a less that along c is made of +0.008 from spin–orbit coupling in second variation with smearing, −0.037 from removing the smearing and −0.107 from the dipolar fields between the atoms (without a sample's shape). Half the change in each element's spin–orbit energy is Fe +0.002, Rh +0.050, Cu −0.030. That splits what two elements cause together equally between them, and would add up to the first part if second order were exact. Here the shares add up to +0.022, which is far from it, so they are at best a rough guide to which element causes the anisotropy.", "Orbital moments are means over a site's atoms, projected on orthogonalised (Löwdin) atomic orbitals, in second variation, and positive where parallel to the atom's spin.", "The elements' parts add up to far more than the first part, as second order isn't enough, so second variation may be far off a self-consistent result.", "The dipolar part is summed over the spin density of the run without spin–orbit coupling. It leaves out each atom's field on itself, taking an atom to be all the points that lie nearest to it.", "In its projected form, r²SCAN sees the spin density only along the direction that is being tested, so a tilt of the spins away from that direction has no exchange field.", "By the DFT code's own check, second variation's spin–orbit part may be off even in sign, through terms of higher order in the coupling or too coarse a k-mesh.", "The finest k-mesh has 7,776 points. The directions' energies are summed on it by tetrahedra, which have no smearing but converge more slowly with the k-mesh. The density, the spin and orbital moments and the elements' shares have a Gaussian smearing of 0.1 eV. The PAW data and the cutoff, of 561 eV, are the defaults of the DFT code.", "The remaining notes are on the crystal's structure and ground state.", "The magnetic order is undecided, since the lowest states are too close to rank with confidence.", "Relaxing the crystal in its magnetic order failed or led to another order, so its structure is not its own minimum."]}, "run_times": {"this_property": ["r²SCAN single point (12 atoms, 288 k-points, spin-polarised): 37 s on 8 vCPUs (Intel Xeon).", "NumPy and SciPy, dipolar sum over the spin density: 7 s on 8 vCPUs (Intel Xeon).", "r²SCAN single point with force-theorem magnetic anisotropy, continued from the converged state, 2 runs (12 atoms, 288 k-points, spin-polarised): 4.5 min (2,304-point k-mesh for the non-self-consistent bands) and 10 min (7,776-point k-mesh for the non-self-consistent bands) on 8 vCPUs (Intel Xeon).", "Together these used 2.1 vCPU-hours."]}}